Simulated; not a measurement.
{"series": "Loss of an alkene from NEt2 in Al(NEt2)Z2, in the gas", "what_changes": "the ligand Z, which stays", "about": "These values are gathered from the members' own records, and the series may have further members that aren't given here. A pair of members is compared in the methods that have both. The methods disagree on it if two put it in opposite orders, each by more than any stated margin, and it's otherwise too close to tell if one is within that margin. Signs are counted likewise. A percentage is null where the mean size is within the margin. Agreement between methods doesn't show that they're right.", "quantities": [{"quantity": "the reaction's enthalpy at 298 K, in kJ/mol", "methods_and_checks": ["Single points, in Gaussian bases, on PBE0-D3(BJ) structures, with shared vibrational and spin–orbit terms. CCSD(T) is in a triple-zeta basis, with MP2's correction to quadruple zeta. A member may never have been made. The check that follows covers only the members that are marked as within it. On 16 measured enthalpies of reductive elimination (of H2, CH4, SiH4 or a halogen, mostly from groups 13 and 14), ωB97M-V is off by a mean of 11 kJ/mol (3.7%), and passes the marks that were set beforehand."], "members": [{"member": "AlH2(NEt2) (Z = H)", "ωB97M-V": 70.6, "PBE0-D3(BJ)": 84.5, "r²SCAN-D4": 75.3, "ωB97M(2)": 73.1, "CCSD(T)": 68.1}, {"member": "AlMe2(NEt2) (Z = Me)", "ωB97M-V": 70.7, "PBE0-D3(BJ)": 84.1, "r²SCAN-D4": 74.8, "ωB97M(2)": 72.9, "CCSD(T)": 68.0}, {"member": "AlCl2(NEt2) (Z = Cl)", "ωB97M-V": 72.0, "PBE0-D3(BJ)": 85.7, "r²SCAN-D4": 75.9, "ωB97M(2)": 74.6, "CCSD(T)": 69.3}, {"member": "Al(NEt2)3 (Z = NEt2, diethylamido)", "ωB97M-V": 71.1, "PBE0-D3(BJ)": 82.5, "r²SCAN-D4": 74.6, "ωB97M(2)": 73.3, "CCSD(T)": 68.6}], "agreement": {"margin": 4.0, "all methods": {"on_each_member's_sign": {"agree": 4, "disagree": 0}, "on_each_pair's_order": {"agree": 0, "disagree": 0, "too_close_to_tell": 6}}, "PBE0-D3(BJ) against ωB97M-V": {"on_each_member's_sign": {"agree": 4, "disagree": 0}, "on_each_pair's_order": {"agree": 0, "disagree": 0, "too_close_to_tell": 6}, "mean_difference": 13.1, "mean_absolute_difference_as_percent_of_the_mean_size": 18.4, "mean_absolute_difference_in_changes_between_members_as_percent_of_their_mean_size": null}, "r²SCAN-D4 against ωB97M-V": {"on_each_member's_sign": {"agree": 4, "disagree": 0}, "on_each_pair's_order": {"agree": 0, "disagree": 0, "too_close_to_tell": 6}, "mean_difference": 4.05, "mean_absolute_difference_as_percent_of_the_mean_size": 5.7, "mean_absolute_difference_in_changes_between_members_as_percent_of_their_mean_size": null}, "ωB97M(2) against ωB97M-V": {"on_each_member's_sign": {"agree": 4, "disagree": 0}, "on_each_pair's_order": {"agree": 0, "disagree": 0, "too_close_to_tell": 6}, "mean_difference": 2.38, "mean_absolute_difference_as_percent_of_the_mean_size": 3.3, "mean_absolute_difference_in_changes_between_members_as_percent_of_their_mean_size": null}, "CCSD(T) against ωB97M-V": {"on_each_member's_sign": {"agree": 4, "disagree": 0}, "on_each_pair's_order": {"agree": 0, "disagree": 0, "too_close_to_tell": 6}, "mean_difference": -2.6, "mean_absolute_difference_as_percent_of_the_mean_size": 3.7, "mean_absolute_difference_in_changes_between_members_as_percent_of_their_mean_size": null}}}, {"quantity": "the saddle point's enthalpy over the separate reactants at 298 K, in kJ/mol", "methods_and_checks": ["Single points, in Gaussian bases, on PBE0-D3(BJ) structures, with shared vibrational and spin–orbit terms. CCSD(T) is in a triple-zeta basis, with MP2's correction to quadruple zeta. A member may never have been made. The check that follows covers only the members that are marked as within it. A check on 9 measured activation energies (of β-hydride elimination from alkyls of B, Al and Ga, and of the decay of SiH4, Si2H6 and GeH4) missed its marks, as only 5 gave a saddle in PBE0. With ωB97M-V added for such saddles, 9 of the same cases give one, and ωB97M-V is off by a mean of 10 kJ/mol (6.3%), and most on Si2H6, whose saddle lies under its products. Its changes between like molecules are 83% off, and too few are clear for a verdict."], "members": [{"member": "AlH2(NEt2) (Z = H)", "ωB97M-V": 309.6, "PBE0-D3(BJ)": 299.0, "r²SCAN-D4": 294.4, "ωB97M(2)": 314.4, "CCSD(T)": 313.4}, {"member": "AlMe2(NEt2) (Z = Me)", "ωB97M-V": 289.4, "PBE0-D3(BJ)": 280.2, "r²SCAN-D4": 276.9, "ωB97M(2)": 293.2, "CCSD(T)": 292.9}], "agreement": {"margin": 4.0, "all methods": {"on_each_member's_sign": {"agree": 2, "disagree": 0}, "on_each_pair's_order": {"agree": 1, "disagree": 0}}, "PBE0-D3(BJ) against ωB97M-V": {"on_each_member's_sign": {"agree": 2, "disagree": 0}, "on_each_pair's_order": {"agree": 1, "disagree": 0}, "mean_difference": -9.9, "mean_absolute_difference_as_percent_of_the_mean_size": 3.3, "mean_absolute_difference_in_changes_between_members_as_percent_of_their_mean_size": 6.9}, "r²SCAN-D4 against ωB97M-V": {"on_each_member's_sign": {"agree": 2, "disagree": 0}, "on_each_pair's_order": {"agree": 1, "disagree": 0}, "mean_difference": -13.9, "mean_absolute_difference_as_percent_of_the_mean_size": 4.6, "mean_absolute_difference_in_changes_between_members_as_percent_of_their_mean_size": 13.4}, "ωB97M(2) against ωB97M-V": {"on_each_member's_sign": {"agree": 2, "disagree": 0}, "on_each_pair's_order": {"agree": 1, "disagree": 0}, "mean_difference": 4.3, "mean_absolute_difference_as_percent_of_the_mean_size": 1.4, "mean_absolute_difference_in_changes_between_members_as_percent_of_their_mean_size": 5.0}, "CCSD(T) against ωB97M-V": {"on_each_member's_sign": {"agree": 2, "disagree": 0}, "on_each_pair's_order": {"agree": 1, "disagree": 0}, "mean_difference": 3.65, "mean_absolute_difference_as_percent_of_the_mean_size": 1.2, "mean_absolute_difference_in_changes_between_members_as_percent_of_their_mean_size": 1.5}}}]}